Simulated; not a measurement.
{"property": "adsorption energy", "adsorbate": "BMe3", "adsorbate_name": "trimethylborane", "adsorbate_formula": "C3H9B", "surface": "bare TiN(100)", "series": ["Adsorption of compounds of B on bare TiN(100), changing the ligands", "Adsorption of the compounds MMe3 on bare TiN(100), changing the central atom M", "Adsorption of BMe3 on the metals, nitrides and oxides that meet in selective deposition, changing the surface"], "definition": "The energy of the slab with one adsorbate, less those of the relaxed clean slab and the free adsorbate, so that a negative one means binding. It has no zero-point, thermal or spin–orbit term.", "method": "Plane-wave PAW DFT, with a dipole correction and Gaussian smearing of 0.2 eV, extrapolated to none. r²SCAN+rVV10 relaxed the slabs at a cutoff of 570 eV with a shifted 2×2 mesh, and their energies are single points with a Γ-centred 3×3 mesh. rev-vdW-DF2 and vdW-DF2 each relaxed the lowest structure and its references again, with no search of its own (so a looser form may be lower in it) and with the slab scaled to its own lattice, at 510 eV (570 for vdW-DF2). The free adsorbate is in a box, at Γ with 0.01 eV of smearing, relaxed from a conformer that the learned potential OrbMol chose. The DFT code's cutoffs are the middle of a smooth edge, and its single points have its search for lower electronic states. The slab's runs have no spin.", "slab": "The slab was cut from the bulk crystal, with 4 atomic layers. The lowest 2 are held at the bulk's places. Its cell has 52 Ti and 52 N, and one adsorbate on one side, which is 0.86 per nm².", "search": "The learned potential PET-MAD with D3 and another learned potential proposed poses from 240 starts and 48 further moves. DFT took a few steps in 10 trials, and went on to relax 5. The search was for the whole molecule, and didn't look for its reactions, whose products may lie much lower. Starts were put in contact, so a barrier may lie between the gas and a structure here.", "known_errors": "Against 5 measured energies of small molecules on RuO₂, IrO₂ and TiN, r²SCAN+rVV10 failed our check. It missed them by 0.47 eV on average (41% of their mean), mostly binding too strongly. The other methods' errors in the energies were 31% in rev-vdW-DF2, 17% in vdW-DF2 and 36% in RPBE. None of those adsorbates had B. Against the RPA on its own structures, on Cu, Ru, Mo and TiN, r²SCAN+rVV10 bound molecules more strongly by 0.42 eV on average (44%, in 38 cases), and atoms and radicals by 0.45 eV (12%, in 17). rev-vdW-DF2 did so by 21% and 13%. In 70 random cases, two searches that were at least as thorough as this one differed by over 0.05 eV in five (by up to 1.2 eV, or about 50%), and in a sixth only one of them found a minimum with the molecule whole. So a lower structure is missed in a few per cent or more. In 25 cases, 1.3 to 2 times the area moved the energy by 0.02 eV on average (1%), and 0.19 at most. On ten metallic faces two more held layers moved CO's and O's energies by 0.06 eV on average (2%), and by 0.13 at most. ", "adsorption_energy_eV": {"r²SCAN+rVV10": -1.04, "rev-vdW-DF2": -0.85, "vdW-DF2": -0.46}, "agreement": "The 3 functionals agree on the sign. They span 0.58 eV, or 56% of r²SCAN+rVV10's value.", "log10_of_the_desorption_rate_per_s": {"about": "Only an estimate, which takes the binding energy for the barrier. Its prefactor of 1e16 per second is assumed, and could be off by two or three powers of ten. Each 0.1 eV of error in the energy is about another, and r²SCAN+rVV10 mostly binds too strongly, so the true rate is probably higher, and may lie outside the range. A reaction may come first.", "150 °C": {"r²SCAN+rVV10": 4, "range_over_the_functionals": [4, 11]}, "300 °C": {"r²SCAN+rVV10": 7, "range_over_the_functionals": [7, 12]}}, "in_r²SCAN+rVV10": {"geometry": {"about": "A bond here is a distance within 0.4 Å of the sum of two covalent radii, or 0.3 Å with H.", "binding": "2 of its C are each bonded to 1 Ti of the surface; its B is bonded to 1 N of the surface.", "bonds_to_the_surface": {"adsorbate C (which had bonds to 1 B and 3 H) to surface Ti (which had 5 N among its neighbours)": {"ang": [2.46, 2.64], "bond_index_ICOBI": [0.12, 0.08]}, "adsorbate B (which had bonds to 3 C) to surface N (which had bonds to 5 Ti)": {"ang": [1.69], "bond_index_ICOBI": [0.75]}}, "height_of_its_lowest_B_over_the_outermost_N_and_Ti_ang": 1.88, "its_most_changed_bonds_free_and_adsorbed_ang": {"B–C": [[1.568, 1.674], [1.567, 1.651], [1.567, 1.637]], "C–H": [[1.091, 1.109], [1.099, 1.108], [1.094, 1.103], [1.098, 1.093]]}, "angles_free_and_adsorbed_deg": {"at its bonded B": [[119.6, 120.1, 120.3], [104.9, 106.7, 108.5]]}, "largest_move_in_the_slab_but_for_H_ang": {"N": 0.13}, "shortest_distance_to_its_periodic_images_ang": 6.32}, "parts_of_the_energy_eV": {"straining_the_slab": 0.19, "straining_the_adsorbate": 1.69, "between_its_periodic_images_without_the_slab": 0.0, "joining_the_two_in_those_shapes": -2.92}, "rVV10's_term_within_the_whole_eV": -0.49, "bader_charges_e": {"net_on_the_adsorbate's_atoms": -0.09, "at_its_closest_bonds_before_and_after": {"adsorbate B (which had bonds to 3 C)": [2.08, 1.99], "surface N (which had bonds to 5 Ti)": [-1.78, -1.91], "adsorbate C (which had bonds to 1 B and 3 H)": [-0.67, -0.64], "surface Ti (which had 5 N among its neighbours)": [1.84, 1.87]}}, "dipole_of_the_free_adsorbate_debye": 0.04, "work_function_clean_and_covered_eV": [2.78, 2.93], "d_band_centre_of_the_clean_site_from_the_fermi_level_eV": {"Ti": 0.83}, "other_relaxed_structures": [{"binding": "Its B is bonded to 1 N of the surface; 2 of its C are each bonded to 1 Ti of the surface; 2 of its H are each bonded to 1 Ti of the surface.", "closest_bonds": ["adsorbate B (which had bonds to 3 C) to surface N (which had bonds to 5 Ti), 1.69 Å", "adsorbate C (which had bonds to 1 B and 3 H) to surface Ti (which had 5 N among its neighbours), 2.51 Å"], "energy_from_the_same_zero_eV": -1.04}], "structure": {"about": "In Å, from the slab's nearest atom, with z along the outward normal.", "cell_ang": [[10.77, 0.0, 0.0], [0.0, 10.77, 0.0], [0.0, 0.0, 27.0]], "adsorbate": ["B -0.02 -0.23 1.67", "C 0.46 -1.75 2.21", "H 1.53 -1.95 2.16", "H -0.09 -2.65 1.89", "H 0.21 -1.70 3.27", "C 1.03 0.81 2.37", "H 2.10 0.72 2.07", "H 0.78 1.87 2.27", "H 1.06 0.59 3.45", "C -1.52 0.04 2.30", "H -1.86 1.08 2.25", "H -1.46 -0.23 3.36", "H -2.37 -0.59 1.96"], "nearest_atoms_of_the_slab": ["N 0.00 0.00 0.00", "Ti -2.12 -0.40 -0.24", "Ti 0.41 -2.11 -0.22", "Ti 2.12 0.44 -0.26", "N 2.50 -1.64 -0.16", "N -2.49 1.69 -0.17", "N -1.67 -2.49 -0.15", "N 1.66 2.51 -0.17", "N 0.83 -4.14 -0.14", "N -4.15 -0.81 -0.12", "Ti -0.41 2.14 -0.28", "N 4.15 0.85 -0.12", "Ti -1.25 -4.56 -0.29", "Ti 2.91 -3.71 -0.29", "Ti -3.73 -2.89 -0.29", "Ti 3.73 2.93 -0.29", "Ti -4.57 1.26 -0.29", "N -0.83 4.16 -0.12", "Ti 1.25 4.58 -0.29", "Ti -2.91 3.74 -0.29"]}}, "as_the_other_functionals_relaxed_it": {"rev-vdW-DF2": {"lattice_longer_by_percent": 0.1, "bond_from_its_C_to_Ti_ang": 2.48}, "vdW-DF2": {"lattice_longer_by_percent": 2.5, "binding": "No atom of it is within bonding distance of the surface, and it has no ordinary hydrogen bond.", "distance_from_its_H_to_Ti_ang": 2.79}}, "orbital_levels_from_the_vacuum_eV": {"about": "An empty level within 1.2 eV of the vacuum is left out.", "r²SCAN+rVV10": {"free_adsorbate": {"highest_filled": -7.38}}}, "runs_below": "They are those on the slab with its adsorbate, and any that ran out of memory. The references' had like inputs, and are left out with their warnings. The first steps were stopped after six on purpose, which the DFT code can call a failure.", "run_times": ["relaxations with a learned potential, and not DFT (117 atoms): 30 s on one shared H100.", "search for poses with the learned potential PET-MAD-S 1.6.0 and D3 (117 atoms): 904 s on 16 vCPUs (Intel Xeon).", "r²SCAN+rVV10 first steps from several poses in the DFT code, 3 runs (117 atoms): 611 to 1,165 s each on 8 vCPUs (AMD EPYC).", "r²SCAN+rVV10 relaxation, 5 runs (117 atoms): 95 to 1,241 s each on 8 vCPUs (AMD EPYC).", "r²SCAN+rVV10 single point, 2 runs (117 atoms): 376 to 842 s each on 16 vCPUs (AMD EPYC, Intel Xeon).", "run in the DFT code that needed more memory: 362 s on 8 vCPUs (AMD EPYC).", "rev-vdW-DF2 relaxation (117 atoms): 483 s on 8 vCPUs (AMD EPYC).", "rev-vdW-DF2 single point (117 atoms): 99 s on 16 vCPUs (Intel Xeon).", "vdW-DF2 relaxation (117 atoms): 917 s on 8 vCPUs (AMD EPYC).", "vdW-DF2 single point (117 atoms): 154 s on 16 vCPUs (Intel Xeon)."]}